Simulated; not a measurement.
{"formula": "Ca2ScHfSb4", "space_group": "P2/m", "property": "electric field gradients and quadrupole couplings", "method": {"name": "r²SCAN+rVV10", "program": "dft", "known_error": "In our tests on 74 crystals, 83 quadrupole couplings of various elements lay typically 10% from the measured ones, and within 25% four times in five, though small ones can be far off."}, "notes": ["The gradients are for atoms at rest. Vzz is the tensor's principal value of largest size. A coupling is the size of eQVzz/h, for the isotope's tabulated quadrupole moment Q (Stone, IAEA, INDC(NDS)-0833, 2021). A site's number counts its element's sites in the structure's order.", "Spin–orbit coupling is left out, which can move the gradients at and beside Hf and Sb. In our tests it moved some heavy elements' by next to nothing, and Bi's in Bi₂Se₃ by over half."], "caution": "Some of these results are doubtful; see the notes after them.", "values": {"sites": {"Ca1": {"Vzz_1e21_V_per_m2": 0.19, "asymmetry": 0.98, "isotope": "43Ca", "quadrupole_coupling_size_MHz": 0.185, "highest_NQR_line_MHz": 0.035}, "Ca2": {"Vzz_1e21_V_per_m2": 0.2, "asymmetry": 0.69, "isotope": "43Ca", "quadrupole_coupling_size_MHz": 0.197, "highest_NQR_line_MHz": 0.04}, "Sc": {"Vzz_1e21_V_per_m2": -0.65, "asymmetry": 0.65, "isotope": "45Sc", "quadrupole_coupling_size_MHz": 3.48, "highest_NQR_line_MHz": 0.713}, "Hf": {"Vzz_1e21_V_per_m2": -3.63, "asymmetry": 0.94, "isotope": "177Hf", "quadrupole_coupling_size_MHz": 296, "highest_NQR_line_MHz": 57.4}, "Sb1": {"Vzz_1e21_V_per_m2": -2.91, "asymmetry": 0.14, "Vzz_axis": "at 62° to its shortest bond (to Hf)", "isotope": "121Sb", "quadrupole_coupling_size_MHz": 38.1, "highest_NQR_line_MHz": 11.4}, "Sb2": {"Vzz_1e21_V_per_m2": -3.28, "asymmetry": 0.48, "Vzz_axis": "at 61° to its shortest bond (to Hf)", "isotope": "121Sb", "quadrupole_coupling_size_MHz": 43.0, "highest_NQR_line_MHz": 12.4}}}, "structure": {"cell": {"a": 7.309, "b": 4.216, "c": 7.651, "beta": 108.48}, "sites": [["Ca", "1a", 0, 0, 0], ["Ca", "1e", 0.5, 0.5, 0], ["Sc", "1f", 0, 0.5, 0.5], ["Hf", "1g", 0.5, 0, 0.5], ["Sb", "2m", 0.2443, 0, 0.7244], ["Sb", "2n", 0.2614, 0.5, 0.2762]], "relaxed_in": "r²SCAN+rVV10", "starting_structure": "a calculated one from the Alexandria database"}, "ground_state": {"method": "r²SCAN+rVV10", "program": "dft", "energy_above_hull_meV_per_atom": 19, "magnetic_order": "none"}, "notes_on_the_results": {"notes": ["By Löwdin's projections, Sb1's p orbital along the axis of Vzz holds 1.36 electrons, and the two across it 1.33 each on average; Sb2's p orbital along the axis of Vzz holds 1.35 electrons, and the two across it 1.31 each on average. These counts move charge from anions to cations, so they compare only between sites with like neighbours, and to about 0.03 electron. In our tests an imbalance of under 0.2 electron followed the gradient poorly.", "At Ca1, Ca2, Sc and Hf, a coarser mesh of k-points may change the gradient by up to a quarter, or by 0.04 × 10²¹ V/m² where it is small.", "Where the asymmetry is near 1, Vzz's sign and axis say little."]}, "run_times": {"this_property": ["r²SCAN+rVV10 single point with electric field gradients, 2 runs (8 atoms): 28 s (864 k-points) and 36 s (1,760 k-points) on 16 vCPUs (AMD EPYC).", "r²SCAN+rVV10 single point (8 atoms, 384 k-points): 14 s on 16 vCPUs (AMD EPYC).", "Together these used 21 vCPU-minutes."]}}